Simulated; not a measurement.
{"formula": "Ni2MnRhO6", "space_group": "R3", "property": "magnetic moments under pressure", "method": {"name": "r²SCAN+U (U = 2.4 eV on Ni and 1.7 eV on Mn), from cells of slightly less and more volume with the shape and atoms relaxed, at 0 K", "program": "dft", "known_error": "In our tests of r²SCAN on three strongly magnetic metals, the net moment's fall with pressure was within 12% of the measured one in two of them, but three times too small in YFe₂, and in 29 crystals whose d ln m/d ln V was 1 or more, another meta-GGA found no magnetic order in half, and typically differed by a factor of two in the rest."}, "notes": ["The remaining notes are on the crystal's structure and ground state.", "r²SCAN+U can choose the wrong magnetic order, or give one to a crystal that really has none."], "caution": "The crystal's structure or ground state is in some doubt; see the notes after the results.", "structure": {"cell": {"a": 5.004, "c": 13.506}, "sites": [["Ni", "3a", 0, 0, 0], ["Ni", "3a", 0, 0, 0.4989], ["Mn", "3a", 0, 0, 0.1995], ["Rh", "3a", 0, 0, 0.6983], ["O", "9b", 0.032, 0.6834, 0.2674], ["O", "9b", 0.0379, 0.3614, 0.77]], "relaxed_in": "r²SCAN+U (U = 2.4 eV on Ni and 1.7 eV on Mn)", "starting_structure": "a calculated one from the Alexandria database"}, "values": {"log_moment_slope_with_log_volume": 0.92, "hydrostatic_bulk_modulus_GPa": 209}, "ground_state": {"method": "r²SCAN+U", "program": "dft", "energy_above_hull_meV_per_atom": 87, "magnetic_order": "ferrimagnetic"}, "notes_on_the_results": {"notes": ["With 2% less and more volume (steps of 0.02 in ln V), and the shape and atoms relaxed, in the same magnetic order, the pressure changes by +4.40 and −3.97 GPa, which is a bulk modulus of 209 GPa. Each 1% of volume changes a by 0.31% and c by 0.37%.", "The integral of the spin density's size, which is 0.76 μB per atom, changes by −1.78% when squeezed and by +1.90% when stretched, so d ln m/d ln V is 0.92. The net moment doesn't change.", "The remaining notes are on the crystal's structure and ground state.", "The crystal comes out as a metal with its U, which suits insulators: a U favours moments, and an order of charges or orbitals that would open a gap can be missed.", "The ground state leaves out spin–orbit coupling, which is strong on Rh, and can change or remove the moments, and with them the order and any gap."]}, "run_times": {"this_property": ["r²SCAN+U relaxation in a fixed cell, 5 runs (10 atoms, 10×10×10 k-mesh, spin-polarised): from 43 s (2 steps) to 2.0 min (4 steps) on 16 vCPUs (Intel Xeon), summing to 6.4 min."]}}